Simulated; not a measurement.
{"formula": "Mg3MoN3", "space_group": "Cmcm", "property": "lattice thermal conductivity", "of": {"temperature_K": 300}, "method": {"name": "the phonons' Boltzmann equation with three-phonon, four-phonon and isotope scattering but none by spins, and wave-like tunnelling between branches, on forces from r²SCAN", "program": "The DFT code, phono3py 4.13 and FourPhonon 1.3, with our own scripts for the force constants", "known_error": "In our test of r²SCAN near 300 K on 44 crystals that are bonded in three dimensions, it lay typically 13% above single crystals' measured values and 50% above polycrystals', and one in ten was off by a factor of 2. None of those was a metal or a magnet, or held hydrogen."}, "notes": ["The crystal is taken as perfectly ordered, and any mixing of its elements on one kind of site, as in a solid solution, would usually lower the conductivity, and greatly if their masses differ widely.", "The conductivity is a mean over directions, for the perfect lattice as it is at 0 K, whether or not that survives to this temperature.", "The force constants were fitted to the forces in 100 randomly displaced supercells, without the long-range forces of Born charges, for which the crystal's gap in r²SCAN is too narrow.", "The forces are those of the antiferromagnetic state that was calculated, at 0 K. Heat that the spins carry is left out, and so is their scattering of phonons. That scattering would lower the lattice's part, above all where the spins are disordered. In our test at 300 K, MnF₂, MnO and MnTe, and NiO and Fe₂O₃ with a U, came out at 0.7 to 1.4 times their measured conductivities, but Cr₂O₃ at 3.4 times.", "The strongest bonds set the cubic forces' share, which says little of a loosely held atom.", "The carriers' medians are weighted by the heat that each mode carries, and that of the free path needn't be the product of the other two. These medians follow whichever modes still carry the heat, so more scattering can raise them.", "Branches are counted from the lowest at each wavevector.", "The phonons' mesh has 550 wavevectors, and a listed mode's share of the heat is that of all its equivalent wavevectors together. The modes nearest Γ also stand for the longer waves that the mesh misses, so their shares, and those of the lowest frequencies, depend on the mesh.", "Tunnelling between branches is in the conductivity, and is left out of the shares of the heat and of the medians.", "The grains' walls are taken to scatter every phonon. The values by axis within one grain have the bulk crystal's tunnelling.", "An element's sites are numbered in the order in which the structure lists them.", "The heat capacity and the diffusivity too are the vibrations' alone.", "Wavevectors q are in the reciprocal axes of the conventional cell.", "The remaining notes are on the crystal's structure and ground state.", "r²SCAN can choose the wrong magnetic order, or give one to a crystal that really has none."], "caution": "The crystal's structure or ground state is in some doubt; see the notes after the results.", "structure": {"cell": {"a": 8.281, "b": 9.067, "c": 4.449}, "sites": [["Mg", "4c", 0, 0.1077, 0.25], ["Mg", "8g", 0.24, 0.3799, 0.25], ["Mo", "4c", 0, 0.6603, 0.25], ["N", "4c", 0, 0.8719, 0.25], ["N", "8g", 0.2275, 0.6198, 0.25]], "relaxed_in": "r²SCAN", "starting_structure": "a guess, made by putting other elements into a known structure and scaling its cell"}, "values": {"conductivity_W_per_m_K": 9.4, "conductivity_by_axis_W_per_m_K": {"a": 9.5, "b": 8.4, "c": 10}, "isotopically_pure_conductivity_W_per_m_K": 9.7, "conductivity_in_100_nm_grains_W_per_m_K": 5.5, "conductivity_by_axis_within_one_100_nm_grain_W_per_m_K": {"a": 5.7, "b": 4.9, "c": 6.0}, "frequency_below_which_heat_is_carried_in_100_nm_grains_cm-1": {"50%": 105, "90%": 287}, "percent_of_heat_by_the_lowest_three_branches_in_100_nm_grains": 68, "lattice_thermal_diffusivity_mm2_per_s": 3.5, "isochoric_heat_capacity_MJ_per_m3_K": 2.67, "heat_carriers": {"median_free_path_nm": 45, "median_speed_km_per_s": 4.1, "median_lifetime_ps": 10, "percent_of_heat_capacity_that_carries_half_the_heat": 0.56}, "frequency_below_which_heat_is_carried_cm-1": {"50%": 72, "90%": 207}, "percent_of_heat_by_frequency_cm-1": {"0 to 50": 33, "50 to 100": 34, "100 to 150": 17, "150 to 200": 6, "200 to 250": 3, "250 to 300": 2, "300 to 350": 1, "over 350": 4}, "percent_of_heat_by_branch": {"1": 23, "2": 41, "3": 17, "4": 3, "5": 2, "6": 2, "7 to 42": 13}, "modes_that_carry_the_most_heat": [{"branch": 1, "at": "q = (0, 0, 1/11)", "equivalent_wavevectors": 2, "frequency_cm-1": 29, "speed_km_per_s": 4.2, "lifetime_ps": 170, "percent_of_heat": 5.0}, {"branch": 2, "at": "q = (0, 0, 1/11)", "equivalent_wavevectors": 2, "frequency_cm-1": 30, "speed_km_per_s": 4.3, "lifetime_ps": 140, "percent_of_heat": 4.2}, {"branch": 2, "at": "q = (1/5, 0, 1/11)", "equivalent_wavevectors": 4, "frequency_cm-1": 52, "speed_km_per_s": 4.9, "lifetime_ps": 50, "percent_of_heat": 3.9}, {"branch": 2, "at": "q = (1/5, 0, 0)", "equivalent_wavevectors": 2, "frequency_cm-1": 43, "speed_km_per_s": 5.3, "lifetime_ps": 65, "percent_of_heat": 3.8}, {"branch": 3, "at": "q = (0, 1/5, 0)", "equivalent_wavevectors": 2, "frequency_cm-1": 39, "speed_km_per_s": 5.2, "lifetime_ps": 74, "percent_of_heat": 3.8}, {"branch": 2, "at": "q = (0, 1/5, 1/11)", "equivalent_wavevectors": 4, "frequency_cm-1": 49, "speed_km_per_s": 4.9, "lifetime_ps": 46, "percent_of_heat": 3.4}, {"branch": 2, "at": "q = (0, 1/5, 0)", "equivalent_wavevectors": 2, "frequency_cm-1": 31, "speed_km_per_s": 4.1, "lifetime_ps": 110, "percent_of_heat": 3.4}, {"branch": 1, "at": "q = (1/5, 0, 0)", "equivalent_wavevectors": 2, "frequency_cm-1": 35, "speed_km_per_s": 4.2, "lifetime_ps": 71, "percent_of_heat": 2.7}], "heat_capacity_weighted_anharmonic_linewidth_percent_of_frequency": 1.6, "cubic_forces_at_classical_thermal_displacements_percent_of_harmonic": 16, "four_phonon_percent_of_heat_carrying_phonons_scattering": 5, "tunnelling_percent_of_conductivity": 4}, "ground_state": {"method": "r²SCAN", "program": "dft", "energy_above_hull_meV_per_atom": 217, "magnetic_order": "antiferromagnetic"}, "notes_on_the_results": {"notes": ["The conductivity would be 6% higher without four-phonon scattering, and 1% lower in the relaxation-time approximation.", "Our own correction for the longest sound waves, which phono3py's mesh samples poorly, gives 16% of the conductivity.", "Tunnelling isn't calculated again for the mean values without four-phonon scattering, with one isotope of each element and in grains, but is held at 0.37 W/(m K).", "By the fitted force constants, the lowest optical mode at Γ is 126 cm⁻¹, moving the atoms mostly along b, with 83% of its kinetic energy on Mo; and the lowest mode of the waves that double the cell, at q = (1/2, 1/2, 0), is 55 cm⁻¹, moving the atoms mostly along b, with 54% of its kinetic energy on Mo, 31% on Mg (20% on Mg2 and 11% on Mg1) and 15% on N.", "A separate calculation of its harmonic spectrum, by frozen waves, found no imaginary mode at its own wavevectors.", "The remaining notes are on the crystal's structure and ground state.", "Calculated moments can open a gap as narrow as this crystal's in one that is really a metal, as r²SCAN's do in TaSe₂, though a real gap may also be wider."]}, "run_times": {"this_property": ["Drawing of randomly displaced supercells: 2 s on 4 vCPUs (AMD EPYC).", "r²SCAN single point, 104 runs (spin-polarised): from 46 s (42 atoms, 36 k-points) to 3.8 min (70 atoms, 72 k-points) on 16 vCPUs (AMD EPYC), summing to 2.5 h.", "phono3py and FourPhonon, phonon Boltzmann transport with three-phonon scattering and randomly sampled four-phonon processes, after a fit of force constants to given forces (14 atoms, 550 three-phonon q-points): 4.8 min on 16 vCPUs (AMD EPYC).", "Together these used 41 vCPU-hours."]}}